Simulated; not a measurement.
{"formula": "RaPb3O4", "space_group": "P-62c", "property": "electric field gradients and quadrupole couplings", "method": {"name": "r²SCAN", "program": "dft", "known_error": "In our tests on 74 crystals, 83 quadrupole couplings of various elements lay typically 10% from the measured ones, and within 25% four times in five, though small ones can be far off."}, "notes": ["The gradients are for atoms at rest. Vzz is the tensor's principal value of largest size. A coupling is the size of eQVzz/h, for the isotope's tabulated quadrupole moment Q (Stone, IAEA, INDC(NDS)-0833, 2021). A site's number counts its element's sites in the structure's order.", "Spin–orbit coupling is left out, which can move the gradients at and beside Pb. In our tests it moved some heavy elements' by next to nothing, and Bi's in Bi₂Se₃ by over half.", "We haven't compared a gradient at Ra and Pb with measurement, so the known error doesn't cover it.", "The remaining notes are on the crystal's structure and ground state.", "Nearly all the compounds of Ra from which the hull is built are copies of like elements' compounds, so a missing competing phase is likelier than usual.", "The gap in r²SCAN is typically 20 to 30% too narrow, by our tests."], "caution": "Some of these results are doubtful; see the notes after them.", "values": {"sites": {"Ra": {"Vzz_1e21_V_per_m2": -13.7, "asymmetry": 0.0}, "Pb": {"Vzz_1e21_V_per_m2": -42.8, "asymmetry": 0.5}, "O1": {"Vzz_1e21_V_per_m2": -6.69, "asymmetry": 0.0, "Vzz_axis": "along c", "isotope": "17O", "quadrupole_coupling_size_MHz": 4.14, "highest_NQR_line_MHz": 1.24}, "O2": {"Vzz_1e21_V_per_m2": 4.9, "asymmetry": 0.87, "Vzz_axis": "at 28° to its shortest bond (to Pb)", "isotope": "17O", "quadrupole_coupling_size_MHz": 3.03, "highest_NQR_line_MHz": 0.819}}}, "structure": {"cell": {"a": 8.006, "c": 6.303}, "sites": [["Ra", "2c", "1/3", "2/3", 0.25], ["Pb", "6h", 0.3481, 0.1647, 0.25], ["O", "2d", "2/3", "1/3", 0.25], ["O", "6g", 0.3916, 0, 0]], "relaxed_in": "r²SCAN", "starting_structure": "a guess, made by putting other elements into another crystal's structure, with its cell estimated from like compounds, by learned potentials and a fit to DFT's volumes"}, "ground_state": {"method": "r²SCAN", "program": "dft", "energy_above_hull_meV_per_atom": 0, "magnetic_order": "none"}, "notes_on_the_results": {"notes": ["By Löwdin's projections, O1's p orbital along the axis of Vzz holds 1.79 electrons, and the two across it 1.59 each on average; O2's p orbital along the axis of Vzz holds 1.55 electrons, and the two across it 1.72 each on average. These counts move charge from anions to cations, so they compare only between sites with like neighbours, and to about 0.03 electron. In our tests such counts followed large changes of a gradient, but not always those of about 10%.", "Where the asymmetry is near 1, Vzz's sign and axis say little."]}, "run_times": {"this_property": ["r²SCAN single point with electric field gradients (16 atoms, 150 k-points): 44 s on 4 vCPUs (Intel Xeon).", "r²SCAN single point (16 atoms, 150 k-points): 60 s on 4 vCPUs (Intel Xeon).", "Together these used 6.9 vCPU-minutes."]}}